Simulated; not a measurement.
{"formula": "Sr2CoMoO6", "space_group": "P-1", "property": "infrared spectrum", "method": {"name": "r²SCAN+U (U = 2.3 eV on Co and 2.7 eV on Mo), from the harmonic vibrations at Γ and the Born charges, with those charges from Berry phases, and with the electronic permittivity in HSE06", "program": "dft", "known_error": "In our tests of r²SCAN on 200 measured infrared and Raman lines of 41 crystals, half of the frequencies were within 1.6% and nine in ten within 7%, soft ones worst, but no intensity was compared with a measurement; none of those tests was on a magnet."}, "notes": ["In our tests HSE06's electronic permittivity was 5% below the measured one in MnO, and 7 to 25% below PBEsol+U's in four oxides.", "By symmetry, the optical modes are 12Ag, seen in Raman spectra alone; and 15Au, seen in infrared spectra alone.", "Only a few kinds of bond are examined in naming a mode's motion, so it may also stretch others.", "The lines are at their harmonic, transverse frequencies. Stability away from Γ wasn't calculated. Intensities are areas, averaged over directions and for a mole of the formula as it's written. A relative one has the largest as 100, and is null where symmetry forbids the line. Only the main shares of the kinetic energy are given.", "The remaining notes are on the crystal's structure and ground state.", "In our tests on oxides, the gap in r²SCAN with a U missed measured ones by 0.5 eV on average, and was about as often too wide as too narrow.", "r²SCAN+U can choose the wrong magnetic order, or give one to a crystal that really has none.", "With a U, an order of the d orbitals can distort a crystal far more than it really does."], "caution": "Some of these results are doubtful; see the notes after them.", "values": {"infrared_active_lines": 15, "strongest_line_cm-1": 597, "its_intensity_km_per_mol": 1659, "total_intensity_km_per_mol": 11684, "highest_polar_longitudinal_frequency_cm-1": 763, "lines": [{"frequency_cm-1": 53, "symmetry": "Ag", "relative_intensity": null, "raman_active": true, "kinetic_energy": "O 97%"}, {"frequency_cm-1": 58, "symmetry": "Ag", "relative_intensity": null, "raman_active": true, "kinetic_energy": "O 99%"}, {"frequency_cm-1": 130, "symmetry": "Ag", "relative_intensity": null, "raman_active": true, "kinetic_energy": "Sr 95%"}, {"frequency_cm-1": 131, "symmetry": "Au", "relative_intensity": 31, "raman_active": false, "kinetic_energy": "Sr 56%, O 29%"}, {"frequency_cm-1": 134, "symmetry": "Ag", "relative_intensity": null, "raman_active": true, "kinetic_energy": "Sr 97%"}, {"frequency_cm-1": 137, "symmetry": "Au", "relative_intensity": 22, "raman_active": false, "kinetic_energy": "Sr 58%, O 22%"}, {"frequency_cm-1": 144, "symmetry": "Ag", "relative_intensity": null, "raman_active": true, "kinetic_energy": "Sr 88%"}, {"frequency_cm-1": 159, "symmetry": "Au", "relative_intensity": 14, "raman_active": false, "kinetic_energy": "Sr 58%, O 16%"}, {"frequency_cm-1": 185, "symmetry": "Ag", "relative_intensity": null, "raman_active": true, "kinetic_energy": "O 85%"}, {"frequency_cm-1": 212, "symmetry": "Au", "relative_intensity": 32, "raman_active": false, "kinetic_energy": "Co 51%, O 45%"}, {"frequency_cm-1": 226, "symmetry": "Au", "relative_intensity": 32, "raman_active": false, "kinetic_energy": "O 61%, Co 38%"}, {"frequency_cm-1": 234, "symmetry": "Au", "relative_intensity": 23, "raman_active": false, "kinetic_energy": "O 74%, Co 25%"}, {"frequency_cm-1": 252, "symmetry": "Au", "relative_intensity": 30, "raman_active": false, "kinetic_energy": "Co 58%, O 37%"}, {"frequency_cm-1": 258, "symmetry": "Au", "relative_intensity": 16, "raman_active": false, "kinetic_energy": "O 54%, Co 40%"}, {"frequency_cm-1": 296, "symmetry": "Au", "relative_intensity": 0, "raman_active": false, "kinetic_energy": "O 87%"}, {"frequency_cm-1": 332, "symmetry": "Au", "relative_intensity": 63, "raman_active": false, "kinetic_energy": "Mo 57%, O 36%"}, {"frequency_cm-1": 338, "symmetry": "Au", "relative_intensity": 65, "raman_active": false, "kinetic_energy": "Mo 54%, O 40%"}, {"frequency_cm-1": 346, "symmetry": "Au", "relative_intensity": 85, "raman_active": false, "kinetic_energy": "O 48%, Mo 48%"}, {"frequency_cm-1": 430, "symmetry": "Ag", "relative_intensity": null, "raman_active": true, "kinetic_energy": "O 100%"}, {"frequency_cm-1": 438, "symmetry": "Ag", "relative_intensity": null, "raman_active": true, "kinetic_energy": "O 100%"}, {"frequency_cm-1": 445, "symmetry": "Ag", "relative_intensity": null, "raman_active": true, "kinetic_energy": "O 100%"}, {"frequency_cm-1": 544, "symmetry": "Ag", "relative_intensity": null, "raman_active": true, "kinetic_energy": "O 100%", "motion": "stretches Mo–O"}, {"frequency_cm-1": 547, "symmetry": "Ag", "relative_intensity": null, "raman_active": true, "kinetic_energy": "O 100%", "motion": "stretches Mo–O"}, {"frequency_cm-1": 591, "symmetry": "Au", "relative_intensity": 99, "raman_active": false, "kinetic_energy": "O 95%", "motion": "stretches Mo–O"}, {"frequency_cm-1": 597, "symmetry": "Au", "relative_intensity": 100, "raman_active": false, "kinetic_energy": "O 94%", "motion": "stretches Mo–O"}, {"frequency_cm-1": 607, "symmetry": "Au", "relative_intensity": 93, "raman_active": false, "kinetic_energy": "O 95%", "motion": "stretches Mo–O"}, {"frequency_cm-1": 803, "symmetry": "Ag", "relative_intensity": null, "raman_active": true, "kinetic_energy": "O 100%", "motion": "stretches Mo–O"}]}, "structure": {"cell": {"a": 5.573, "b": 5.582, "c": 5.591, "alpha": 119.51, "beta": 119.88, "gamma": 90.26}, "sites": [["Sr", "2i", 0.2522, 0.747, 0.4996], ["Co", "1a", 0, 0, 0], ["Mo", "1e", 0.5, 0.5, 0], ["O", "2i", 0.2219, 0.7017, 0.9925], ["O", "2i", 0.2752, 0.2067, 0.9616], ["O", "2i", 0.2832, 0.2809, 0.5206]], "relaxed_in": "r²SCAN+U (U = 2.3 eV on Co and 2.7 eV on Mo)", "starting_structure": "a calculated one from the Materials Project"}, "ground_state": {"method": "r²SCAN+U", "program": "dft", "energy_above_hull_meV_per_atom": 0, "magnetic_order": "antiferromagnetic"}, "notes_on_the_results": {"notes": ["The second strongest line, at 591 cm⁻¹, is 99% as strong as the strongest, so a small error could make them change places.", "The Born charges, as means over directions and each element's atoms, are 2.57 for Sr, 2.66 for Co, 7.79 for Mo and −2.60 for O. A line's dipole needn't follow from the mean Born charges, since their principal values run from −4.35 to −1.69 for O.", "The remaining notes are on the crystal's structure and ground state.", "The crystal's relaxation began in space group I4/m with 10 atoms in the primitive cell, and didn't keep that symmetry."]}, "run_times": {"this_property": ["r²SCAN+U finite-difference Γ-point phonons with their ground state (20 atoms, 75 k-points, spin-polarised): 17 min on 16 vCPUs (AMD EPYC).", "r²SCAN+U single point with Berry-phase polarisation, 31 runs (20 atoms, 108 k-points, spin-polarised): 15 to 84 s each on 16 vCPUs, summing to 18 min.", "HSE06 single point (20 atoms, 24 k-points, spin-polarised): 5.8 min on 16 vCPUs (AMD EPYC).", "HSE06 DFPT permittivity and Born charges with their ground state (20 atoms, 24 k-points, further k-points of its own for the field's response, spin-polarised): 13 min on 32 vCPUs (Intel Xeon).", "Together these used 18 vCPU-hours."]}}